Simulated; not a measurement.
{"formula": "EuZnSbF", "space_group": "P4/nmm", "property": "Raman spectrum", "method": {"name": "harmonic modes at Γ, from force constants by displacements in r²SCAN", "program": "The DFT code, with our own scripts for the modes and their symmetries", "known_error": "In our tests on 11 magnets with a gap, ten of them with a U, half of 62 measured Raman lines were met within 1.2%, and nine in ten within 3.8%."}, "notes": ["Only a few kinds of bond are examined in naming a mode's motion, so it may also stretch others.", "The magnetic order has less symmetry than the atoms, and the modes are averaged over its domains, so any splitting that it causes is left out.", "Scattering by magnons is left out.", "The k-points can move a metal's low modes far: in our tests a denser mesh raised one by half in one metal, and made a large imaginary one real in another.", "The values leave out spin–orbit coupling.", "The remaining notes are on the crystal's structure and ground state.", "r²SCAN can make the volume of a compound of divalent Eu 5% too small.", "r²SCAN puts europium's filled 4f states too high, so the real gap may be much wider than r²SCAN's.", "r²SCAN can choose the wrong magnetic order, or give one to a crystal that really has none."], "caution": "The crystal's structure or ground state is in some doubt; see the notes after the results.", "values": {"lines_allowed_by_symmetry": 8, "strongest_line_cm-1": null, "strongest_line_percent_of_area": null, "strongest_line_efficiency_1e-9_per_cm_per_sr": null, "total_efficiency_1e-9_per_cm_per_sr": null, "lines": [{"frequency_cm-1": 52, "symmetry": "Eg", "kinetic_energy_and_motion": "Sb 52%, Eu 25%, Zn 23%"}, {"frequency_cm-1": 93, "symmetry": "Eg", "kinetic_energy_and_motion": "Eu 73%"}, {"frequency_cm-1": 108, "symmetry": "A1g", "kinetic_energy_and_motion": "Eu 96%"}, {"frequency_cm-1": 120, "symmetry": "B1g", "kinetic_energy_and_motion": "Zn 100%"}, {"frequency_cm-1": 144, "symmetry": "A1g", "kinetic_energy_and_motion": "Sb 96%"}, {"frequency_cm-1": 156, "symmetry": "Eg", "kinetic_energy_and_motion": "Zn 62%, Sb 36%"}, {"frequency_cm-1": 221, "symmetry": "B1g", "kinetic_energy_and_motion": "F 100%; stretches Eu–F"}, {"frequency_cm-1": 254, "symmetry": "Eg", "kinetic_energy_and_motion": "F 99%; stretches Eu–F"}], "optical_modes_by_where_symmetry_allows_them": {"Raman": "2A1g + 2B1g + 4Eg", "infrared": "3A2u + 3Eu"}}, "structure": {"origin_choice": 2, "cell": {"a": 4.271, "c": 9.325}, "sites": [["Eu", "2c", 0.25, 0.25, 0.3564], ["Zn", "2a", 0.75, 0.25, 0], ["Sb", "2c", 0.25, 0.25, 0.8188], ["F", "2b", 0.75, 0.25, 0.5]], "relaxed_in": "r²SCAN", "starting_structure": "a calculated one from the Open Quantum Materials Database"}, "ground_state": {"method": "r²SCAN", "program": "dft", "energy_above_hull_meV_per_atom": 0, "magnetic_order": "antiferromagnetic", "kind_of_order_is_decided_in_this_method": false}, "notes_on_the_results": {"notes": ["The lines' areas aren't calculated. The DFT code gives a magnet's only in a GGA, and in PBEsol without a U this one has no gap, or almost none.", "A separate calculation of its harmonic spectrum, by frozen waves, found no imaginary mode at its own wavevectors.", "The remaining notes are on the crystal's structure and ground state.", "Going by its formulas, the lowest mixture of competing phases holds more trivalent Eu than the crystal does. r²SCAN binds that ion too weakly, and so puts the crystal too low against that mixture.", "The magnetic order is undecided, since the lowest states are too close to rank with confidence."]}, "run_times": {"this_property": ["r²SCAN finite-difference Γ-point phonons with their ground state (16 atoms, 256 k-points, spin-polarised): 35 min on 16 vCPUs (Intel Xeon).", "PBEsol single point (16 atoms, 36 k-points, spin-polarised): 28 s on 4 vCPUs (Intel Xeon).", "Together these used 9.4 vCPU-hours."]}}